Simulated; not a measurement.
{"formula": "CsRb2Cu3As2", "space_group": "R-3m", "property": "spin–orbit splittings at the band edges", "method": {"name": "r²SCAN with spin–orbit coupling", "program": "dft", "known_error": "In our tests on 11 semiconductors with no atom heavier than tellurium, r²SCAN's split-off energies were typically 5% under the measured ones (in Carrier and Wei, arXiv:cond-mat/0403409), while its gaps are usually too narrow, and its spin splittings have had only one test against measurement (Sakano et al., arXiv:1205.3005)."}, "notes": ["The bands, and so the gap, were made self-consistent with spin–orbit coupling, with no atom moved.", "The crystal has an inversion, which with time reversal keeps every level twofold, so no band's spins are split.", "Coordinates of k are in the reciprocal axes of the conventional cell.", "The remaining notes are on the crystal's structure and ground state.", "The gap in r²SCAN+rVV10 is typically 20 to 30% too narrow, by our tests."], "values": {"r²SCAN_gap_without_the_coupling_eV": 1.52, "r²SCAN_gap_with_the_coupling_eV": 1.51, "valence_top_at": "zone-boundary point k = (0, 0.5, 1)", "conduction_bottom_at": "zone-boundary point k = (0, 0, 1.5)", "valence_spin_splitting_meV": 0, "valence_spin_splitting_coefficient_α_eV_Å": 0, "conduction_spin_splitting_meV": 0, "conduction_spin_splitting_coefficient_α_eV_Å": 0}, "structure": {"cell": {"a": 5.994, "c": 20.87}, "sites": [["Cs", "3a", 0, 0, 0], ["Rb", "6c", 0, 0, 0.4111], ["Cu", "9d", 0.5, 0, 0.5], ["As", "6c", 0, 0, 0.2413]], "relaxed_in": "r²SCAN+rVV10", "starting_structure": "a calculated one from the Open Quantum Materials Database"}, "ground_state": {"method": "r²SCAN+rVV10", "program": "dft", "energy_above_hull_meV_per_atom": 0, "magnetic_order": "none"}, "notes_on_the_results": {"notes": ["Without the coupling, neither edge is a threefold level that lies clear of the other bands, so no split-off energy is given."]}, "run_times": {"this_property": ["r²SCAN single point, 2 runs (8 atoms): 5 s (50 k-points) and 11 s (196 k-points) on 4 vCPUs.", "r²SCAN single point with band energies, 3 runs (8 atoms, 50 k-points): from 9 s (bands at 7 k-points) to 23 s (bands at 49 k-points) on 4 vCPUs (Intel Xeon), summing to 48 s.", "r²SCAN+SOC single point with band energies (8 atoms, 50 k-points, with a search for the band edges over many further k-points): 4 s on 16 vCPUs (AMD EPYC).", "Together these used 5.3 vCPU-minutes."]}}